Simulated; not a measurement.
{"formula": "Co2Ge3", "space_group": "C2/c", "property": "plasma frequency and Fermi velocity", "method": {"name": "r²SCAN", "program": "The DFT code and BoltzTraP2 26.3.1", "known_error": "In our tests on 28 metals, its plasma frequencies missed the measured ones by 13% in the median and were mostly too high, most of all in the magnets Fe and FeSn, at 1.7 and 2.6 times the measured."}, "notes": ["BoltzTraP2 interpolated the bands from 4108 irreducible k-points. The sums over the Fermi surface are at 300 K, without spin–orbit coupling. The plasma frequency is Drude's, unscreened. All electrons are taken to have one mean free path λ, which isn't calculated. Correlations that make electrons heavier are left out.", "These are the figures of the magnetic order that is given, and can change much with that order.", "The remaining notes are on the crystal's structure and ground state.", "r²SCAN puts the magnetic metals Cr, Fe and Co too low in energy beside many of their compounds, so one that has been made can seem unstable, most of all where that element is among its competing phases.", "r²SCAN can give a metal moments that are too large, or that the real one lacks, and can choose the wrong order."], "caution": "The crystal's structure or ground state is in some doubt; see the notes after the results.", "structure": {"cell": {"a": 10.642, "b": 5.028, "c": 6.588, "beta": 123.76}, "sites": [["Co", "8f", 0.0666, 0.2392, 0.4962], ["Ge", "4e", 0, 0.6186, 0.25], ["Ge", "8f", 0.1855, 0.103, 0.2806]], "relaxed_in": "r²SCAN", "starting_structure": "a calculated one from the Open Quantum Materials Database"}, "values": {"plasma_frequency_eV": 1.15, "rms_fermi_velocity_1e5_m_per_s": 1.61, "resistivity_times_mean_free_path_1e-16_ohm_m2": 76.8, "lowest_plasma_frequency_eV": 1.0, "highest_plasma_frequency_eV": 1.25, "resistivity_times_mean_free_path_along_best_axis_1e-16_ohm_m2": 67.8, "resistivity_times_mean_free_path_along_worst_axis_1e-16_ohm_m2": 97.5}, "ground_state": {"method": "r²SCAN", "program": "dft", "energy_above_hull_meV_per_atom": 99, "magnetic_order": "antiferromagnetic", "kind_of_order_is_decided_in_this_method": false}, "notes_on_the_results": {"notes": ["The plasma frequency is 1.25 eV at 8° from the normal to the bc plane, 1.19 along b and 1.00 at 8° from c, with a root mean square of 1.15. On their own k-mesh, these sums have 0.29 states per eV and atom at the Fermi level.", "The resistivity times λ is 67.8 × 10⁻¹⁶ Ω m² along b, 71.2 at 13° from the normal to the bc plane and 97.5 at 13° from c, with a harmonic mean of 76.8.", "The remaining notes are on the crystal's structure and ground state.", "The crystal's relaxation began in space group R-3c with 10 atoms in the primitive cell, and didn't keep that symmetry.", "Against the structure on which the magnetic orders were first compared, the lowest one's relaxation strains the crystal by up to 11.0% and shifts atoms by up to 0.24 Å.", "Relaxed from the crystal's structure, a start with parallel spins ends as low or lower, so the magnetic order is in doubt."]}, "run_times": {"this_property": ["r²SCAN single point with band energies, 23 runs (20 atoms, 320 k-points, spin-polarised): from 57 s (bands at 77 k-points) to 2.4 min (bands at 320 k-points) on 16 vCPUs (AMD EPYC), summing to 41 min.", "BoltzTraP2, band interpolation and Boltzmann transport, 4 runs (20 atoms, 18 bands): from 3 s (77 irreducible k-points) to 11 s (1,473 irreducible k-points) on 4 vCPUs (Intel Xeon), summing to 21 s.", "BoltzTraP2, band interpolation and Boltzmann transport (20 atoms, 18 bands, 4,108 irreducible k-points): 42 s on 32 vCPUs (Intel Xeon).", "Together these used 11 vCPU-hours."]}}